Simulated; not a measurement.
{"formula": "Cu4Au4In", "space_group": "I4/m", "property": "plasma frequency and Fermi velocity", "method": {"name": "r²SCAN", "program": "The DFT code and BoltzTraP2 26.3.1", "known_error": "In our tests on 28 metals, its plasma frequencies missed the measured ones by 13% in the median and were mostly too high, most of all in the magnets Fe and FeSn, at 1.7 and 2.6 times the measured."}, "notes": ["BoltzTraP2 interpolated the bands from 1498 irreducible k-points. The sums over the Fermi surface are at 300 K, without spin–orbit coupling. The plasma frequency is Drude's, unscreened. All electrons are taken to have one mean free path λ, which isn't calculated. Correlations that make electrons heavier are left out."], "structure": {"cell": {"a": 8.032, "c": 4.344}, "sites": [["Cu", "8h", 0.0387, 0.3584, 0], ["Au", "8h", 0.2901, 0.6379, 0], ["In", "2a", 0, 0, 0]], "relaxed_in": "r²SCAN", "starting_structure": "a calculated one from the Alexandria database"}, "values": {"plasma_frequency_eV": 6.69, "rms_fermi_velocity_1e5_m_per_s": 10.8, "resistivity_times_mean_free_path_1e-16_ohm_m2": 12.5, "lowest_plasma_frequency_eV": 5.84, "highest_plasma_frequency_eV": 8.13, "resistivity_times_mean_free_path_along_best_axis_1e-16_ohm_m2": 8.63, "resistivity_times_mean_free_path_along_worst_axis_1e-16_ohm_m2": 16.1}, "ground_state": {"method": "r²SCAN", "program": "dft", "energy_above_hull_meV_per_atom": 63, "magnetic_order": "none"}, "notes_on_the_results": {"notes": ["The plasma frequency is 5.84 eV in the ab plane and 8.13 along c, with a root mean square of 6.69. On their own k-mesh, these sums have 0.23 states per eV and atom at the Fermi level.", "The resistivity times λ is 16.1 × 10⁻¹⁶ Ω m² in the ab plane and 8.63 along c, with a harmonic mean of 12.5."]}, "run_times": {"this_property": ["r²SCAN single point with band energies (9 atoms, 320 k-points, bands at 96 k-points): 33 s on 4 vCPUs (Intel Xeon).", "r²SCAN single point with band energies, 7 runs (9 atoms, 320 k-points): from 9 s (bands at 201 k-points) to 34 s (bands at 320 k-points) on 16 vCPUs, summing to 2.2 min.", "BoltzTraP2, band interpolation and Boltzmann transport, 4 runs (9 atoms, 6 bands): from 16 s (201 irreducible k-points) to 26 s (1,498 irreducible k-points) on 4 vCPUs (AMD EPYC), summing to 82 s.", "Together these used 43 vCPU-minutes."]}}